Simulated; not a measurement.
{"formula": "Y2CoIr4P3", "space_group": "P-4m2", "property": "electric field gradients and quadrupole couplings", "method": {"name": "r²SCAN", "program": "dft", "known_error": "These runs use the DFT code's usual PAW data, as the ground state did."}, "notes": ["The gradients are for atoms at rest. Vzz is the tensor's principal value of largest size. A coupling is the size of eQVzz/h, for the isotope's tabulated quadrupole moment Q (Stone, IAEA, INDC(NDS)-0833, 2021). A site's number counts its element's sites in the structure's order.", "Spin–orbit coupling is left out, which can move the gradients at and beside Ir. In our tests it moved some heavy elements' by next to nothing, and Bi's in Bi₂Se₃ by over half.", "The gradients are those of the magnetic state, whose order, uneven filling of the orbitals or slight distortion can give a site a gradient or an asymmetry that the structure's symmetry forbids. Where it makes a site's atoms differ, the largest is given. An NQR line leaves out the hyperfine field of that order, which would split it.", "The remaining notes are on the crystal's structure and ground state.", "r²SCAN puts the magnetic metals Cr, Fe and Co too low in energy beside many of their compounds, so one that has been made can seem unstable, most of all where that element is among its competing phases.", "r²SCAN can give a metal moments that are too large, or that the real one lacks, and can choose the wrong order."], "caution": "Some of these results are doubtful; see the notes after them.", "structure": {"cell": {"a": 4.032, "c": 9.804}, "sites": [["Y", "2g", 0, 0.5, 0.2458], ["Co", "1a", 0, 0, 0], ["Ir", "1c", 0.5, 0.5, 0.5], ["Ir", "1d", 0, 0, 0.5], ["Ir", "2g", 0, 0.5, 0.8699], ["P", "1b", 0.5, 0.5, 0], ["P", "2g", 0, 0.5, 0.6385]], "relaxed_in": "r²SCAN", "starting_structure": "a calculated one from the Alexandria database"}, "values": {"sites": {"Y": {"Vzz_1e21_V_per_m2": -2.82, "asymmetry": 0.18}, "Co": {"Vzz_1e21_V_per_m2": 6.31, "asymmetry": 0.0, "isotope": "59Co", "quadrupole_coupling_size_MHz": 64.1, "highest_NQR_line_MHz": 13.7}, "Ir1": {"Vzz_1e21_V_per_m2": -9.79, "asymmetry": 0.0, "Vzz_axis": "along c", "isotope": "191Ir", "quadrupole_coupling_size_MHz": 193, "highest_NQR_line_MHz": 96.6}, "Ir2": {"Vzz_1e21_V_per_m2": -8.43, "asymmetry": 0.0, "Vzz_axis": "along c", "isotope": "191Ir", "quadrupole_coupling_size_MHz": 166, "highest_NQR_line_MHz": 83.1}, "Ir3": {"Vzz_1e21_V_per_m2": 16.0, "asymmetry": 0.65, "Vzz_axis": "at right angles to c", "isotope": "191Ir", "quadrupole_coupling_size_MHz": 316, "highest_NQR_line_MHz": 169}, "P1": {"Vzz_1e21_V_per_m2": 0.95, "asymmetry": 0.0}, "P2": {"Vzz_1e21_V_per_m2": -3.18, "asymmetry": 0.08}}}, "ground_state": {"method": "r²SCAN", "program": "dft", "energy_above_hull_meV_per_atom": 66, "magnetic_order": "antiferromagnetic", "kind_of_order_is_decided_in_this_method": false}, "notes_on_the_results": {"notes": ["By Löwdin's projections in the DFT code, Ir1's d orbitals hold 8.09 electrons, and dxy + dx²−y² − (dxz + dyz)/2 − dz² is −0.20, with z along the axis of Vzz; Ir2's d orbitals hold 8.08 electrons, and dxy + dx²−y² − (dxz + dyz)/2 − dz² is −0.15, with z along the axis of Vzz; Ir3's d orbitals hold 8.10 electrons, and dxy + dx²−y² − (dxz + dyz)/2 − dz² is −0.05, with z along the axis of Vzz. These counts move charge from anions to cations, so they compare only between sites with like neighbours, and to about 0.03 electron. A positive imbalance makes Vzz more positive, but uneven p orbitals, which aren't counted, often outweigh it.", "The gradient at Ir1, Ir2 and Ir3 is less sure than the known error says.", "At Y, Co, P1 and P2, a coarser mesh of k-points may change the gradient by up to a quarter, or by 0.04 × 10²¹ V/m² where it is small.", "The remaining notes are on the crystal's structure and ground state.", "The magnetic order is undecided, since the lowest states are too close to rank with confidence."]}, "run_times": {"this_property": ["r²SCAN single point with electric field gradients (20 atoms, 576 k-points, spin-polarised): 2.6 min on 16 vCPUs (Intel Xeon).", "r²SCAN single point with electric field gradients on a coarser k-mesh as a check (20 atoms, 288 k-points, spin-polarised): 7.8 min on 4 vCPUs (Intel Xeon).", "r²SCAN single point (20 atoms, 288 k-points, spin-polarised): 64 s on 16 vCPUs (AMD EPYC).", "Together these used 89 vCPU-minutes."]}}